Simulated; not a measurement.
{"formula": "Y6C2N", "space_group": "C2/m", "property": "phonon-limited electrical resistivity", "method": {"name": "An attempt at harmonic phonons and their coupling to the electrons by linear response in r²SCAN, without spin–orbit coupling, and then at the Boltzmann equation, whose result our own script scales to the converged plasma energy", "program": "dft", "known_error": "In our tests it gave 0.35 to 1.6 times the measured resistivities of 37 compounds, and typically 0.85 times."}, "notes": ["The second relaxation and the linear response have no dispersion forces."], "caution": "Some of these results are doubtful; see the notes after them.", "values": {"resistivity_300K_microohm_cm": null}, "structure": {"cell": {"a": 15.839, "b": 3.57, "c": 7.308, "beta": 105.36}, "sites": [["Y", "4i", 0.1592, 0, 0.0962], ["Y", "4i", 0.1718, 0, 0.5676], ["Y", "4i", 0.4945, 0, 0.7684], ["C", "4i", 0.3358, 0, 0.6712], ["N", "2a", 0, 0, 0]], "relaxed_in": "r²SCAN+rVV10", "starting_structure": "a calculated one from the Alexandria database"}, "ground_state": {"method": "r²SCAN+rVV10", "program": "dft", "energy_above_hull_meV_per_atom": 21, "magnetic_order": "ferromagnetic"}, "notes_on_the_results": {"notes": ["No value is given. The ground state has moments, which a run in PBEsol didn't keep, and this calculation is of the crystal without them.", "Its Fermi surface has features that are too fine for the mesh. There were 2 runs, in which the phonons' mesh, the k-points and the Fermi surface's mesh stood for supercells of the following widths. At 12, 36 and 96 Å, the Fermi surface wasn't well resolved, and λ was 0.23. At 12, 36 and 144 Å, the same happened. No larger mesh was tried, by our limits on a calculation's memory and time. The run's numbers follow all the same. They may be far off.", "The DFT code relaxed the crystal again in r²SCAN, where its volume is 0.9% larger. Linear response gave its harmonic phonons and their coupling to the electrons, on a mesh that stands for a supercell 12 Å wide. The electrons' smearing of 0.4 eV, with which the phonons were calculated, can hide a weak charge-density wave. For the sums over the Fermi surface, the phonons and their coupling were interpolated onto a much denser mesh.", "By the Boltzmann equation, phonons give a perfect crystal 56.4 μΩ cm at 300 K, as the inverse of its mean conductivity. Its principal values are 40.1 along b, 44.9 at 52° to c and 167 at 37° to a.", "Carriers, in r²SCAN: a plasma energy of 2.27 eV, 0.61 states per eV per atom at the Fermi level, and a root mean square speed of 0.27 × 10⁶ m/s. The plasma energy is a root mean square over directions. Its principal values are 1.30 at 37° to c, 2.53 at 52° to a and 2.71 along b.", "Scattering: λ = 0.23, and λ_tr = 0.26 with each collision counted by how much it turns the current. Half of λ_tr comes from phonons under 19.4 meV. The lifetime, by Drude's formula, is 16.9 fs.", "In μΩ cm, the resistivity is 1207 λ_tr over the square of the plasma energy in eV, times 0.90 for how fully 300 K excites the phonons, and times 1.03 for the rest: the current favours the states that scatter least, and the bands change within kT of the Fermi level. With only the temperature and the phonons' excitation changed, as in Ziman's formula, it rises by 0.396% per K at 300 K, and falls to 6.95 μΩ cm at 77 K, where that formula errs high. Half of the resistivity at 77 K comes from phonons under 16.4 meV.", "The mean free path, weighted by the current, is 5.15 nm. A square wire 8 nm wide along b, the best of three directions at right angles, would have 58.8 μΩ cm, if its walls scatter every electron diffusely. Wires in other directions may differ: in our two tests on cubic metals, they gave up to 7% more in NiAl, and about twice as much in ReO₃.", "By Drude's formula, the resistivity is scaled from the plasma energy on the Fermi surface's mesh to the converged one. The mean free path isn't scaled, and its change with the mesh isn't given. With an eighth of the points on the mesh for the Fermi surface, the resistivity comes out within 1%, and the wire's differs by under 1%. The density of states on the mesh for the Fermi surface is 17% below the converged one, so λ is probably about as much too low. The figure that is given for the states at the Fermi level is the converged one, and not the mesh's. These numbers are from the run at 12, 36 and 144 Å. At q = (0.5, 0.5, 0), q = (0.5, 0.5, −0.5), q = (1, 0, 0) and q = (1, 0, −0.5) in the reciprocal axes of the cell that is given, where a distortion would double the primitive cell, the phonons are merely interpolated, so an instability there could be missed.", "The remaining notes are on the crystal's structure and ground state.", "DFT often gives a metal weak moments that the real one lacks, so this one's may not be real."]}, "run_times": {"this_property": ["r²SCAN single point (9 atoms, 60 k-points): 6 s on 4 vCPUs (AMD EPYC).", "r²SCAN single point (9 atoms, 525 k-points): 10 s on 16 vCPUs (AMD EPYC).", "r²SCAN relaxation (9 atoms, 192 k-points, 5 steps): 9 s on 16 vCPUs (AMD EPYC).", "r²SCAN DFPT electron–phonon coupling with its ground state, Boltzmann resistivity and Eliashberg equations, 2 runs (9 atoms, 270 k-points, 10-point q-mesh): 21 min (5,120-point fine k- and q-mesh) and 42 min (17,280-point fine k- and q-mesh) on 60 vCPUs (Intel Xeon).", "Together these used 63 vCPU-hours."]}}